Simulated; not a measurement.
{"formula": "Li", "space_group": "Im-3m", "property": "the elastic constants, and the bulk, shear and Young's moduli", "method": {"name": "small strains, starting from the crystal as relaxed in BLYP", "program": "our DFT code", "run_in": "BLYP", "as_run": ["Our DFT code strained the relaxed crystal, in BLYP."], "in_general": "The cell is strained slightly along each independent direction, its atoms are relaxed, and the elastic constants are read from the stresses, in the ground state's own method and magnetic order. The moduli are Hill's means for a dense polycrystal at 0 K. They say how a perfect crystal gives at first, and nothing of when it yields or breaks. Our DFT code, VASP or ABINIT gives the forces and stresses, and our own scripts fit the constants to them. Outside our DFT code they also relax the atoms, and they correct VASP's stress for its cutoff."}, "notes": ["Our DFT code strained the relaxed crystal, in BLYP."], "caution": "Some of these results are doubtful; see the notes after them.", "values": {"bulk_modulus_in_GPa": 14, "shear_modulus_in_GPa": 4, "Young's_modulus_in_GPa": 12}, "structure": {"cell": {"a": 3.422}, "sites": [["Li", "2a", 0, 0, 0]], "relaxed_in": "BLYP", "starting_structure": "a measured one from the Crystallography Open Database"}, "notes_on_the_results": {"notes": ["Elastic constants in GPa (atoms relaxed under strains of about 2%): C₁₁ = 14.8, C₁₂ = 13.3, C₄₄ = 11.2.", "A polycrystal, by Hill's mean: bulk modulus 13.8 GPa, shear modulus 4.3 GPa, Young's modulus 11.8 GPa, Poisson's ratio 0.36. The crystal is so anisotropic that the mean is only a rough guide, since Reuss's and Voigt's bounds put the shear modulus between 1.7 and 7.0 GPa."]}, "run_times": {"this_calculation": ["Our DFT code, BLYP relaxation in a fixed cell for the elastic constants, 2 runs (1 atom, 27×27×27 k-mesh, 1 step): 3 s each on 4 vCPUs (AMD EPYC)."]}}